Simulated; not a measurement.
{"subject": "Diffusion of one W adatom on Ru(0001) with a quarter monolayer of N", "series": ["Adatoms on Ru(0001) with a quarter monolayer of N, in which the adatom changes", "W adatoms on Ru(0001), with a quarter monolayer of an adsorbate, in which the adsorbate changes"], "substrate": "The cell has Ru₆₄N₄ and one adatom, in 10.76 × 10.76 Å at 60°, and is 23.1 Å high. It was cut from the hcp crystal (a = 2.691 Å in PBEsol, and r²SCAN+rVV10's c/a of 1.577), with close-packed rows along x, and its lowest 32 atoms are held. The added element's arrangement is a chosen model, p(2×2) and begun in the hcp hollows, and wasn't compared with others, such as mixed, clustered or misfitted ones. The clean slab was relaxed in each semilocal method, also from one random shake, which found nothing lower by over 0.02 eV. No other reconstruction was tried, whatever the real face does.", "method": {"PBEsol": "Plane-wave PAW in the DFT code, with a cutoff of 510 eV (the middle of a smooth one), 3 × 3 k-points centred on Γ, Gaussian smearing of 0.15 eV extrapolated to zero, and a dipole correction. Sites and saddles were run without spin, unless a test of each found a lower magnetic state. Each site and saddle is converged to 0.03 eV/Å on DFT's own forces, and each saddle's DFT curvature along its path is negative or nearly zero, unless a doubt says otherwise. Forces had an SCF tolerance of 1e-6 eV an atom, which is looser than the default. Each energy had the default, and the program's search for lower electronic states. In a magnetic slab that search keeps the order of the slab's moments.", "r²SCAN+rVV10": "Converged in the same way at its own lattice constant (+0.2%), with a cutoff of 510 eV. Its points began at PBEsol's, and it had no search of its own for other sites or paths.", "RPBE": "Converged in the same way at its own lattice constant (+1.6%), with a cutoff of 510 eV. Its points began at PBEsol's, and it had no search of its own for other sites or paths.", "search": "The learned potential PET-MAD-S v1.6.0 and then PET-OMAD-S v1.0.0, corrected to this case's 14 PBEsol points, proposed the structures. From 10 unlike places it found 5 sites and traced 6 paths between sites. Exchange with the surface's atoms isn't covered. Every energy here is DFT's, but which sites a saddle joins, and the stability of each point in other directions, rest on that corrected potential.", "left_out": "The energies have no zero-point or thermal part, and no spin–orbit coupling. The cell is neutral, and the surface has no defects but those named."}, "known_errors": ["No measurement on a strained, capped, alloyed or partly covered metal was compared. Against 87 measured barriers on flat faces, mostly of metals, r²SCAN+rVV10's median error is 26% (0.08 eV), more often too high than too low, which misses our mark of 20%. Between cases that share an adatom or a substrate and differ by over 0.1 eV, it has the right order in 169 of 186 pairs, with a mean error of 47% of the mean difference. The measurements have errors too, and those of different laboratories sometimes differ severalfold. On the 67 that all three have, the median errors are 25% in r²SCAN+rVV10, 26% in PBEsol and 19% in RPBE.", "Against 26 measured adsorption energies of metal atoms, nearly all on metals, r²SCAN+rVV10's median error is 26% (0.53 eV; always guessing the measured median gives 15%), and it binds too strongly in 21. That misses our mark of 10%.", "A harder search from other starts, begun on another potential, was made for 24 random cases of this sort. It changed none of 31 barriers by over 0.03 eV, and 2 more had a value in only one of the searches. Rearranged structures are only met by chance, and it met one over 0.1 eV below the usual search's lowest in 1 of those cases. In one its lowest site was 1.6 eV (20%) higher.", "In 15 random cases on flat metals, two more layers with a finer k-mesh and more vacuum changed barriers by a mean of 0.01 eV (2% of their mean size) and at most 0.03 eV, and adsorption energies by a mean of 0.04 eV (1% or less of their mean size) and at most 0.14 eV. In 1 case the larger cell gave no barrier. In one more the two cells' lowest sites were unlike structures, 2.8 eV apart.", "In 11 random cases on flat metals, a wider cell changed barriers by a mean of 0.01 eV (3% of their mean size) and at most 0.07 eV, and adsorption energies by a mean of 0.04 eV (1% of their mean size) and at most 0.11 eV. In one more the two cells' lowest sites were unlike structures, 1.1 eV apart."], "meanings": "An adsorption energy is from the clean slab and the free atom, and is negative where the atom binds. A barrier for hopping is the highest saddle on the lowest route that was found from the adatom's lowest site to a copy of it, less that site's energy. A structure counts as rearranged, and not as a site, if an atom of the slab has left its place, or if the adatom lies over 2 Å below where it would touch the slab from above (by covalent radii). The capping N isn't counted in that height, so a site may lie between the caps or under them. At a site the N may have moved to the next hollow, but not off the slab.", "doubts": ["Some of these results are doubtful; see the notes after them."], "energies_eV": {"barrier for hopping, in the easiest direction": {"PBEsol": 0.796, "r²SCAN+rVV10": 0.81, "RPBE": 0.735}, "adsorption energy": {"PBEsol": -7.082, "r²SCAN+rVV10": -6.152, "RPBE": -5.687}}, "agreement_between_methods": ["The barrier for hopping spans 0.075 eV among these 3 methods, or 10% of their mean size.", "The adsorption energy spans 1.395 eV among these 3 methods, or 22% of their mean size.", "They agree on the sign of each energy that more than one of them gives."], "rates_per_second": {"about": "At 25, 100, 250 and 400 °C, for crossing one copy of that saddle from the site that its barrier counts from, by transition-state theory with no tunnelling or recrossing. Every method takes PBEsol's prefactors, which treat the adatom alone, on a held slab, as a quantum harmonic oscillator. The prefactors haven't been checked against measurements, and an error of 0.1 eV in a barrier changes a rate 49-fold at 25 °C and 5.6-fold at 400 °C.", "hopping, in the easiest direction": {"prefactor": "2.9e12, 2.9e12, 2.9e12, 2.9e12 (from vibrations of 1.7, 4.4 and 6.2 THz at the site, and 2.8 and 5.8 THz across the saddle)", "PBEsol": "1.0e-1, 5.1e1, 6.2e4, 3.1e6", "r²SCAN+rVV10": "5.9e-2, 3.3e1, 4.5e4, 2.5e6", "RPBE": "1.1e0, 3.4e2, 2.4e5, 9.0e6", "fastest_over_slowest": "19, 10, 5.3, 3.6"}}, "routes_in_PBEsol": {"barrier for hopping, in the easiest direction": "Routes of this height span the whole plane. On the corrected potential one of them has 7 moves, of 0.4, 0.9, 0.7, 1.4, 0.7, 0.9 and 0.4 Å, and advances by (-2.7, 4.7) Å."}, "sites_and_saddles_in_PBEsol": {"lowest site": {"nearest_neighbours_A": "1 N at 1.88, 1 Ru at 2.35, 2 Ru at 2.51", "height_over_the_clean_slab's_outermost_atom_A": 0.82, "most_displaced_atom_of_the_slab": "N, by 1.67 Å, with its neighbours 1 W at 1.88, 1 Ru at 2.00 Å", "adatom's_Bader_charge_e": 0.83, "adatom's_Hirshfeld_moment_muB": 0.0, "change_in_the_work_function_eV": -0.83, "atoms_around_the_adatom_A": "W 0.00 0.00 0.00; N 0.00 -1.82 -0.47; Ru 0.00 1.46 -1.84; Ru -1.44 -0.98 -1.80; Ru 1.44 -0.98 -1.80; Ru -2.64 1.35 -1.92; Ru 2.65 1.35 -1.92; Ru 0.00 -3.25 -1.87; Ru 0.00 -0.18 -3.99"}, "saddle of the hop": {"energy_over_the_lowest_site_eV": 0.796, "place": "an hcp hollow (above an atom of the second layer)", "nearest_neighbours_A": "1 Ru at 2.32, 2 Ru at 2.33", "height_over_the_clean_slab's_outermost_atom_A": 0.7, "most_displaced_atom_of_the_slab": "N, by 0.23 Å", "adatom's_Bader_charge_e": 0.68, "adatom's_Hirshfeld_moment_muB": 0.0, "change_in_the_work_function_eV": -0.76, "adatom's_rough_share_of_the_motion_along_the_path": 0.57, "atoms_around_the_adatom_A": "W 0.00 0.00 0.00; Ru 1.36 -0.79 -1.71; Ru -0.04 1.65 -1.65; Ru -1.45 -0.80 -1.65; N 1.48 2.45 -0.58; N -1.38 -2.51 -0.58; Ru -2.66 1.53 -1.70; Ru 2.74 1.54 -1.70; Ru 0.03 -3.15 -1.70; Ru -0.04 0.02 -3.83"}}, "clean_surface": {"work_function_eV": {"PBEsol": 5.39, "r²SCAN+rVV10": 5.4, "RPBE": 5.14}, "top_layer's_d_band_centre_from_the_Fermi_level_eV": {"PBEsol": {"Ru": -1.66}}, "largest_Hirshfeld_moment_of_an_atom_muB": {"PBEsol": 0.0, "r²SCAN+rVV10": 0.34, "RPBE": 0.0}}, "free_atom": {"moment_muB": {"PBEsol": 6.0, "r²SCAN+rVV10": 6.0, "RPBE": 6.0}, "note": "Each is that method's lowest state, while the real atom has 4 unpaired electrons (by ASE's table)."}, "notes_on_the_results": {"doubts": ["The clean slab is magnetic in r²SCAN+rVV10 (up to 0.34 μB on an atom), but not in PBEsol and RPBE. That magnetism may be an error of the functional, which its values then carry."]}, "run_times": ["r²SCAN+rVV10 relaxation of a bulk metal in the DFT code (2 atoms): 12 s on 8 vCPUs (AMD EPYC).", "r²SCAN+rVV10 relaxation of a clean slab (68 atoms): 923 s on 16 vCPUs (AMD EPYC).", "PBEsol relaxation of a bulk metal in the DFT code (2 atoms): 8 s on 8 vCPUs (AMD EPYC).", "PBEsol relaxation of a clean slab, 2 runs (68 atoms): 44 to 234 s each on 16 vCPUs (AMD EPYC).", "search for sites and paths on the learned potential PET-MAD-S v1.6.0 (69 atoms): 153 s on 8 vCPUs (Intel Xeon).", "PBEsol single points that steer the search in the DFT code, 5 runs (69 atoms): 106 to 247 s each on 16 vCPUs (AMD EPYC, Intel Xeon).", "search for sites and paths on the learned potential PET-OMAD-S v1.0.0, corrected to the DFT points so far, 3 runs (69 atoms): 99 to 157 s each on 8 vCPUs (AMD EPYC).", "PBEsol points that settle a minimum, and its search for lower states, in the DFT code (69 atoms): 491 s on 16 vCPUs (AMD EPYC).", "PBEsol points that settle a saddle, and its search for lower states, in the DFT code (69 atoms): 786 s on 16 vCPUs (Intel Xeon).", "PBEsol single point of a clean slab, with the search for lower states, in the DFT code (68 atoms): 285 s on 16 vCPUs (AMD EPYC).", "PBEsol states of a free atom in the DFT code (1 atoms): 14 s on 8 vCPUs (AMD EPYC).", "PBEsol single points for the adatom's vibrations in the DFT code, 2 runs (69 atoms): 244 to 334 s each on 16 vCPUs (AMD EPYC 9755, Intel Xeon 6975P-C).", "r²SCAN+rVV10 single point of a clean slab, with the search for lower states, in the DFT code (68 atoms): 1,042 s on 16 vCPUs (AMD EPYC).", "r²SCAN+rVV10 states of a free atom in the DFT code (1 atoms): 32 s on 8 vCPUs (AMD EPYC).", "r²SCAN+rVV10 points that settle a minimum, and its search for lower states, in the DFT code (69 atoms): 2,824 s on 16 vCPUs (AMD EPYC).", "r²SCAN+rVV10 points that settle a saddle, and its search for lower states, in the DFT code (69 atoms): 2,446 s on 16 vCPUs (AMD EPYC).", "RPBE relaxation of a bulk metal in the DFT code (2 atoms): 8 s on 8 vCPUs (AMD EPYC).", "RPBE relaxation of a clean slab, 2 runs (68 atoms): 72 to 416 s each on 16 vCPUs (AMD EPYC).", "RPBE single point of a clean slab, with the search for lower states, in the DFT code (68 atoms): 499 s on 16 vCPUs (AMD EPYC).", "RPBE states of a free atom in the DFT code (1 atoms): 16 s on 8 vCPUs (AMD EPYC).", "RPBE points that settle a minimum, and its search for lower states, in the DFT code (69 atoms): 662 s on 16 vCPUs (Intel Xeon).", "RPBE points that settle a saddle, and its search for lower states, in the DFT code (69 atoms): 678 s on 16 vCPUs (Intel Xeon)."]}